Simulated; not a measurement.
{"formula": "Ca3AlN3", "space_group": "Cmcm", "property": "electric field gradients and quadrupole couplings", "method": {"name": "r²SCAN", "program": "dft", "known_error": "In our tests on 74 crystals, 83 quadrupole couplings of various elements lay typically 10% from the measured ones, and within 25% four times in five, though small ones can be far off."}, "notes": ["The gradients are for atoms at rest. Vzz is the tensor's principal value of largest size. A coupling is the size of eQVzz/h, for the isotope's tabulated quadrupole moment Q (Stone, IAEA, INDC(NDS)-0833, 2021). A site's number counts its element's sites in the structure's order."], "caution": "The crystal's structure or ground state is in some doubt; see the notes after the results.", "values": {"sites": {"Ca1": {"Vzz_1e21_V_per_m2": 3.55, "asymmetry": 0.79, "isotope": "43Ca", "quadrupole_coupling_size_MHz": 3.51, "highest_NQR_line_MHz": 0.701}, "Ca2": {"Vzz_1e21_V_per_m2": 4.39, "asymmetry": 0.34, "isotope": "43Ca", "quadrupole_coupling_size_MHz": 4.33, "highest_NQR_line_MHz": 0.918}, "Al": {"Vzz_1e21_V_per_m2": 6.81, "asymmetry": 0.54, "Vzz_axis": "along c", "isotope": "27Al", "quadrupole_coupling_size_MHz": 24.2, "highest_NQR_line_MHz": 6.89}, "N1": {"Vzz_1e21_V_per_m2": -2.44, "asymmetry": 0.33, "isotope": "14N", "quadrupole_coupling_size_MHz": 1.21, "highest_NQR_line_MHz": 1.0}, "N2": {"Vzz_1e21_V_per_m2": -2.08, "asymmetry": 0.18, "isotope": "14N", "quadrupole_coupling_size_MHz": 1.03, "highest_NQR_line_MHz": 0.814}}}, "structure": {"cell": {"a": 8.556, "b": 10.292, "c": 4.996}, "sites": [["Ca", "4c", 0, 0.1022, 0.25], ["Ca", "8g", 0.2278, 0.3829, 0.25], ["Al", "4c", 0, 0.6949, 0.25], ["N", "4c", 0, 0.8771, 0.25], ["N", "8g", 0.1981, 0.6278, 0.25]], "relaxed_in": "r²SCAN", "starting_structure": "a calculated one from the Open Quantum Materials Database"}, "ground_state": {"method": "r²SCAN", "program": "dft", "energy_above_hull_meV_per_atom": 97, "magnetic_order": "none"}, "notes_on_the_results": {"notes": ["By Löwdin's projections, Al's p orbital along the axis of Vzz holds 0.59 electrons, and the two across it 0.55 each on average. These counts move charge from anions to cations, so they compare only between sites with like neighbours, and to about 0.03 electron. In our tests an imbalance of under 0.2 electron followed the gradient poorly.", "The remaining notes are on the crystal's structure and ground state.", "The crystal lies 97 meV per atom above another structure of this formula, one from the Materials Project in space group P2_1/c.", "At its size, the gap in r²SCAN is typically 20 to 40% too narrow, by our tests, and can be under half the real one."]}, "run_times": {"this_property": ["r²SCAN single point with electric field gradients (14 atoms, 192 k-points): 9 s on 4 vCPUs (Intel Xeon).", "r²SCAN single point (14 atoms, 192 k-points): 14 s on 4 vCPUs (Intel Xeon).", "Together these used 92 vCPU-seconds."]}}